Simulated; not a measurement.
{"material": "LaS on β-Ga₂O₃(001)", "family": "contacts to zinc oxide and gallium oxide", "design": {"semiconductor": "beta-Ga2O3", "face": "(001)", "contact": "LaS"}, "name": "LaS on β-Ga₂O₃(001)", "semiconductor": "beta-Ga2O3", "semiconductor_face": "(001)", "contact": "LaS", "contact_structure": "relaxed from COD 1539531", "contact_space_group": "Fm-3m", "spin": "none, so any magnetic order is left out", "terminating_element": null, "segregated_element": null, "method": "Periodic cells of alternating semiconductor and contact, each with two interfaces and its own orientation of the contact, which takes the strain. The learned potential PET-MAD chose each cell's endings and arrangement. The DFT code then relaxed all but the semiconductor's middle in r²SCAN (PAW, 480 eV). A barrier joins r²SCAN's Fermi level to the bulk's HSE06 band edges through the electrostatic potential in that middle. It and the interface energy are means of the cell's two interfaces. The interface energy is against the bulk semiconductor and the strained contact, whose strain energy is the learned potential's, at the chemical potentials given, which are in the middle of any range that is left free, and against the pure element for any added atoms. That with no reservoir has each cell at the potentials that favour it least, of those that the two crystals allow. A relaxation has settled once its forces are under 0.12 eV/Å and the next step promises under 0.03 eV, or once they are under 0.35 eV/Å and two steps have gained under 0.03 eV.", "check_against_measurements": {"summary": "This method failed its comparison with measurements on such contacts. Against published electron barriers of 28 contacts on ZnO and β-Ga₂O₃, it was 0.57 eV off (root mean square), and 0.28 eV too low on average. The difference between two contacts was 0.75 eV off, which is worse than the 0.25 eV of predicting none, as it makes barriers vary with the metal far more than measured ones do. Compounds and interface energies are unchecked. That comparison came before the search was made to favour stoichiometric faces, and a rerun of most of its cases was still worse than predicting none. The calculated gaps of ZnO and β-Ga₂O₃ are only 2.50 and 4.19 eV, against a measured 3.35 (as quoted in Allen's thesis, University of Canterbury, 2008) and 4.88 (as quoted by Mock et al., Physical Review B 96, 245205, 2017), so hole barriers are probably too low. So these values are this method's, and aren't known to be a real contact's.", "properties": {}}, "notes": ["every interface is clean and at 0 K; the search lets the outer 3 to 4 Å of each crystal mix, which for a reactive metal can take up most or all of the contact, as that may be only 11 Å thick", "the search is short and can miss the lowest arrangement, and the barriers have no image lowering or band bending", "the k-mesh is shifted to leave out the zone's centre, so states at a band's very edge aren't sampled; a negative barrier means that the Fermi level lies in the band, and its size is rough", "in choosing the cells, any more or less O than a stoichiometric face has was priced at whichever end of the semiconductor's range of chemical potentials favours it least"], "caution": "Some of these results are doubtful; see the notes after them.", "electron_barrier_eV": -0.0, "hole_barrier_eV": 4.19, "hse06_band_gap_eV": 4.19, "interface_energy_J_per_m2": -1.33, "interface_energy_with_no_reservoir_J_per_m2": 0.16, "values_are": "means over the cells", "cells_without_a_result": 0, "barrier_standard_error_eV": 0.14, "barrier_standard_error_is": "from the 0.27 eV by which such a contact's cells usually scatter", "chemical_potentials_against_the_elements_eV": {"Ga": -2.61, "O": -1.74, "La": -2.44, "S": -2.44}, "cells": [{"contact_face": "(110)", "contact_strains_percent": [6.2, -4.7], "area_angstrom2": 74.5, "formula": "Ga65La22O103S22", "electron_barrier_eV": 0.01, "hole_barrier_eV": 4.18, "interface_energy_J_per_m2": -1.08, "rough_electron_barriers_at_the_semiconductors_upper_and_lower_faces_from_the_field_in_its_middle_eV": [0.13, -0.12], "k_mesh": [4, 4, 1], "largest_force_eV_per_angstrom": 0.074, "relaxation_settled": true, "thickest_mixed_layer_angstrom": 0.0, "contact_atoms": 44, "contact_atoms_over_3.6_angstrom_from_the_semiconductors": 30, "structure_from_the_learned_potential": {"lattice_angstrom": [[4.557, 6.128, 0.0], [-7.596, 6.128, 0.0], [2.812, 0.024, 41.25]], "species": ["S", "S", "S", "La", "La", "S", "S", "S", "S", "La", "La", "La", "La", "La", "O", "O", "O", "O", "O", "O", "O", "O", "Ga", "Ga", "Ga", "O", "Ga", "O", "O", "O", "Ga", "Ga", "Ga", "Ga", "O", "O", "O", "O", "O", "O", "O", "O", "Ga", "Ga", "Ga", "Ga", "O", "O", "O", "O", "Ga", "Ga", "Ga", "Ga", "O", "O", "O", "O", "O", "O", "O", "O", "Ga", "Ga", "Ga", "Ga", "O", "O", "O", "O", "Ga", "Ga", "Ga", "Ga", "O", "O", "O", "O", "O", "O", "O", "O", "Ga", "Ga", "Ga", "Ga", "O", "O", "O", "O", "Ga", "Ga", "Ga", "Ga", "O", "O", "O", "O", "O", "O", "O", "O", "Ga", "Ga", "Ga", "Ga", "O", "O", "O", "O", "Ga", "Ga", "Ga", "Ga", "O", "O", "O", "O", "O", "O", "O", "O", "Ga", "Ga", "Ga", "Ga", "O", "O", "O", "O", "Ga", "Ga", "Ga", "Ga", "O", "O", "O", "O", "O", "O", "O", "O", "Ga", "Ga", "Ga", "Ga", "O", "O", "O", "O", "Ga", "Ga", "Ga", "Ga", "O", "O", "O", "O", "O", "O", "O", "O", "Ga", "Ga", "Ga", "Ga", "O", "O", "O", "O", "Ga", "Ga", "Ga", "Ga", "O", "O", "O", "O", "O", "O", "O", "Ga", "La", "La", "La", "S", "S", "S", "La", "La", "La", "S", "S", "S", "La", "La", "La", "S", "S", "S", "La", "La", "La", "S", "S", "S", "La", "La", "La", "S", "S", "S"], "cartesian_positions_angstrom": [[-0.088, 7.007, -17.012], [-5.616, 5.016, -16.766], [0.813, 2.894, -16.711], [-1.891, 1.895, -16.557], [-2.917, 6.301, -16.186], [-2.812, 3.863, -14.812], [3.046, 6.336, -14.363], [-1.285, 7.603, -14.037], [-4.726, 6.941, -13.892], [-1.083, 10.404, -13.658], [-4.689, 9.742, -13.559], [-2.079, 5.368, -12.403], [1.216, 7.677, -12.355], [0.213, 1.322, -12.233], [-2.976, 10.148, -12.137], [1.395, 3.485, -12.013], [-4.256, 3.819, -11.928], [-1.497, 3.148, -11.872], [-0.056, 6.299, -10.84], [2.983, 6.491, -10.811], [-6.14, 6.29, -10.698], [-3.018, 6.241, -10.632], [-3.013, 9.57, -10.354], [1.569, 3.376, -10.161], [-0.032, 9.614, -10.125], [-1.517, 8.555, -10.05], [-1.515, 3.2, -9.988], [-4.494, 8.519, -10.028], [1.408, 8.454, -9.869], [0.084, 2.305, -9.83], [-4.576, 6.622, -9.593], [1.489, 6.525, -9.506], [-1.514, 6.664, -9.494], [-0.004, 0.385, -9.39], [-3.085, 10.783, -8.909], [1.519, 4.692, -8.892], [-1.5, 4.656, -8.86], [-4.568, 4.752, -8.827], [-3.008, 6.771, -8.117], [-0.014, 6.736, -8.143], [3.021, 6.736, -8.114], [-6.076, 6.735, -8.092], [-3.035, 4.889, -7.416], [3.036, 4.819, -7.413], [-0.024, 4.837, -7.406], [-6.054, 4.854, -7.397], [-1.504, 9.066, -7.195], [-4.573, 9.048, -7.182], [-3.033, 2.947, -7.169], [-0.012, 2.925, -7.149], [0.007, 8.086, -6.808], [-3.033, 8.098, -6.808], [-6.084, 8.074, -6.787], [-1.532, 1.948, -6.781], [-3.04, 11.306, -6.292], [-4.546, 5.212, -6.266], [1.512, 5.186, -6.293], [-1.52, 5.211, -6.273], [0.002, 7.61, -5.054], [-1.522, 1.464, -5.038], [-3.037, 7.631, -5.05], [-6.08, 7.604, -5.037], [-3.038, 10.878, -4.484], [-4.557, 4.751, -4.484], [1.519, 4.751, -4.484], [-1.519, 4.751, -4.484], [0.0, 3.757, -4.196], [-4.557, 9.885, -4.196], [-3.038, 3.757, -4.196], [-1.519, 9.885, -4.196], [0.0, 1.848, -3.866], [-4.557, 7.976, -3.866], [1.519, 7.976, -3.866], [-1.519, 7.976, -3.866], [-3.038, 12.213, -3.178], [-4.557, 6.085, -3.178], [1.519, 6.085, -3.178], [-1.519, 6.085, -3.178], [0.0, 8.141, -2.462], [-1.519, 2.013, -2.462], [-3.038, 8.141, -2.462], [-6.076, 8.141, -2.462], [0.0, 6.251, -1.775], [3.038, 6.251, -1.775], [-3.038, 6.251, -1.775], [-6.076, 6.251, -1.775], [0.0, 4.341, -1.445], [3.038, 4.341, -1.445], [-3.038, 4.341, -1.445], [-1.519, 10.469, -1.445], [0.0, 9.476, -1.156], [-1.519, 3.348, -1.156], [-3.038, 9.476, -1.156], [1.519, 3.348, -1.156], [0.0, 0.476, -0.616], [-4.557, 6.604, -0.616], [1.519, 6.604, -0.616], [-1.519, 6.604, -0.616], [0.0, 9.008, 0.616], [-1.519, 2.88, 0.616], [-3.038, 9.008, 0.616], [1.519, 2.88, 0.616], [0.0, 0.008, 1.156], [-4.557, 6.136, 1.156], [1.519, 6.136, 1.156], [-1.519, 6.136, 1.156], [0.0, 5.143, 1.445], [3.038, 5.143, 1.445], [-3.038, 5.143, 1.445], [-6.076, 5.143, 1.445], [0.0, 3.233, 1.775], [-4.557, 9.361, 1.775], [-3.038, 3.233, 1.775], [-1.519, 9.361, 1.775], [0.0, 1.343, 2.462], [-4.557, 7.471, 2.462], [1.519, 7.471, 2.462], [-1.519, 7.471, 2.462], [0.0, 9.527, 3.178], [-1.519, 3.399, 3.178], [-3.038, 9.527, 3.178], [1.519, 3.399, 3.178], [0.0, 7.636, 3.866], [-1.519, 1.509, 3.866], [-3.038, 7.636, 3.866], [-6.076, 7.636, 3.866], [0.0, 5.727, 4.196], [3.038, 5.727, 4.196], [-3.038, 5.727, 4.196], [-6.076, 5.727, 4.196], [-4.557, 4.734, 4.484], [-1.519, 4.734, 4.484], [-3.038, 10.861, 4.484], [1.519, 4.734, 4.484], [0.005, 1.888, 5.043], [-4.558, 7.996, 5.052], [1.521, 8.004, 5.051], [-1.522, 7.998, 5.045], [-4.56, 4.27, 6.263], [-1.504, 4.28, 6.282], [-3.053, 10.39, 6.264], [1.516, 4.268, 6.281], [-4.558, 7.508, 6.8], [-1.515, 7.517, 6.797], [0.008, 1.447, 6.803], [1.525, 7.553, 6.82], [0.01, 6.551, 7.15], [3.056, 6.575, 7.155], [-3.037, 6.529, 7.165], [-6.09, 6.546, 7.166], [-1.528, 10.739, 7.376], [3.029, 4.66, 7.39], [-3.034, 4.607, 7.394], [0.008, 4.647, 7.436], [-1.54, 8.862, 8.109], [-3.033, 2.77, 8.131], [-4.551, 8.842, 8.151], [0.017, 2.746, 8.178], [-3.081, 10.899, 8.801], [-4.582, 4.779, 8.809], [1.575, 4.827, 8.861], [-1.466, 4.794, 8.89], [-3.04, 8.984, 9.462], [1.571, 2.982, 9.477], [-0.014, 9.056, 9.548], [-1.541, 2.956, 9.583], [0.006, 7.192, 9.895], [-6.07, 7.151, 9.885], [2.965, 7.199, 9.91], [-3.013, 7.111, 9.912], [4.474, 6.18, 9.943], [-4.525, 6.092, 10.064], [-1.48, 6.167, 10.157], [1.501, 6.145, 10.279], [-1.575, 9.411, 10.706], [-3.071, 3.314, 10.744], [0.122, 3.132, 10.856], [-4.519, 9.193, 10.933], [-3.033, 11.992, 11.76], [-1.384, 5.42, 11.864], [-4.612, 5.781, 11.885], [0.407, 4.763, 11.921], [-6.164, 7.636, 12.299], [-2.762, 9.922, 12.473], [-3.19, 4.268, 12.748], [0.459, 3.831, 14.109], [-0.525, 8.366, 14.166], [-6.269, 5.913, 14.567], [-0.047, 6.123, 15.939], [0.896, 1.944, 16.293], [-1.06, 10.077, 16.34], [-2.798, 5.02, 16.237], [-3.89, 9.087, 16.314], [2.674, 7.051, 16.426], [-3.345, 7.034, 18.321], [3.216, 4.996, 18.366], [-2.349, 2.996, 18.367], [-6.152, 6.045, 18.377], [0.418, 4.073, 18.248], [-0.554, 7.994, 18.311], [0.934, 2.0, 20.371], [-0.063, 6.017, 20.4], [-1.072, 10.1, 20.431], [2.717, 7.051, 20.437], [-2.864, 5.042, 20.436], [-3.852, 9.057, 20.424], [-2.412, 3.034, 22.537], [-3.354, 7.044, 22.592], [3.291, 4.933, 22.551], [-0.567, 8.001, 22.549], [-6.157, 6.103, 22.45], [0.436, 4.022, 22.555]]}, "structure_relaxed_in_r2scan": {"lattice_angstrom": [[4.557, 6.128, 0.0], [-7.596, 6.128, 0.0], [2.749, 0.014, 41.077]], "species": ["S", "S", "S", "La", "La", "S", "S", "S", "S", "La", "La", "La", "La", "La", "O", "O", "O", "O", "O", "O", "O", "O", "Ga", "Ga", "Ga", "O", "Ga", "O", "O", "O", "Ga", "Ga", "Ga", "Ga", "O", "O", "O", "O", "O", "O", "O", "O", "Ga", "Ga", "Ga", "Ga", "O", "O", "O", "O", "Ga", "Ga", "Ga", "Ga", "O", "O", "O", "O", "O", "O", "O", "O", "Ga", "Ga", "Ga", "Ga", "O", "O", "O", "O", "Ga", "Ga", "Ga", "Ga", "O", "O", "O", "O", "O", "O", "O", "O", "Ga", "Ga", "Ga", "Ga", "O", "O", "O", "O", "Ga", "Ga", "Ga", "Ga", "O", "O", "O", "O", "O", "O", "O", "O", "Ga", "Ga", "Ga", "Ga", "O", "O", "O", "O", "Ga", "Ga", "Ga", "Ga", "O", "O", "O", "O", "O", "O", "O", "O", "Ga", "Ga", "Ga", "Ga", "O", "O", "O", "O", "Ga", "Ga", "Ga", "Ga", "O", "O", "O", "O", "O", "O", "O", "O", "Ga", "Ga", "Ga", "Ga", "O", "O", "O", "O", "Ga", "Ga", "Ga", "Ga", "O", "O", "O", "O", "O", "O", "O", "O", "Ga", "Ga", "Ga", "Ga", "O", "O", "O", "O", "Ga", "Ga", "Ga", "Ga", "O", "O", "O", "O", "O", "O", "O", "Ga", "La", "La", "La", "S", "S", "S", "La", "La", "La", "S", "S", "S", "La", "La", "La", "S", "S", "S", "La", "La", "La", "S", "S", "S", "La", "La", "La", "S", "S", "S"], "cartesian_positions_angstrom": [[-0.006, 7.009, -16.934], [-5.54, 5.045, -16.706], [0.881, 2.902, -16.558], [-1.812, 1.88, -16.598], [-2.825, 6.171, -16.333], [-2.858, 3.756, -14.738], [3.081, 6.348, -14.287], [-1.294, 7.55, -14.016], [-4.707, 6.887, -13.776], [-1.089, 10.364, -13.786], [-4.737, 9.71, -13.658], [-2.196, 5.37, -12.451], [1.208, 7.711, -12.412], [0.247, 1.302, -12.244], [-3.007, 10.134, -12.185], [1.412, 3.473, -12.026], [-4.303, 3.816, -11.932], [-1.493, 3.174, -11.861], [-0.037, 6.328, -10.804], [3.007, 6.487, -10.752], [-6.148, 6.287, -10.656], [-3.026, 6.244, -10.598], [-3.027, 9.588, -10.404], [1.562, 3.394, -10.18], [-0.043, 9.619, -10.138], [-1.539, 8.577, -10.008], [-1.512, 3.21, -10.002], [-4.5, 8.54, -9.993], [1.409, 8.474, -9.86], [0.088, 2.321, -9.811], [-4.583, 6.636, -9.594], [1.484, 6.54, -9.525], [-1.507, 6.679, -9.518], [-0.023, 0.393, -9.393], [-3.087, 10.784, -8.896], [1.516, 4.7, -8.88], [-1.5, 4.658, -8.842], [-4.57, 4.748, -8.811], [-3.006, 6.773, -8.099], [-0.018, 6.747, -8.127], [3.018, 6.74, -8.085], [-6.084, 6.741, -8.074], [-3.036, 4.899, -7.429], [3.036, 4.827, -7.427], [-0.025, 4.851, -7.42], [-6.059, 4.861, -7.415], [-1.508, 9.081, -7.142], [-4.573, 9.061, -7.133], [-3.036, 2.959, -7.127], [-0.012, 2.942, -7.104], [0.006, 8.093, -6.811], [-3.034, 8.104, -6.811], [-6.086, 8.081, -6.789], [-1.532, 1.958, -6.781], [-3.041, 11.304, -6.279], [-4.549, 5.212, -6.256], [1.509, 5.185, -6.281], [-1.521, 5.212, -6.261], [0.003, 7.626, -5.038], [-1.522, 1.482, -5.021], [-3.038, 7.642, -5.034], [-6.08, 7.619, -5.021], [-3.038, 10.878, -4.484], [-4.557, 4.751, -4.484], [1.519, 4.751, -4.484], [-1.519, 4.751, -4.484], [0.0, 3.757, -4.196], [-4.557, 9.885, -4.196], [-3.038, 3.757, -4.196], [-1.519, 9.885, -4.196], [0.0, 1.848, -3.866], [-4.557, 7.976, -3.866], [1.519, 7.976, -3.866], [-1.519, 7.976, -3.866], [-3.038, 12.213, -3.178], [-4.557, 6.085, -3.178], [1.519, 6.085, -3.178], [-1.519, 6.085, -3.178], [0.0, 8.141, -2.462], [-1.519, 2.013, -2.462], [-3.038, 8.141, -2.462], [-6.076, 8.141, -2.462], [0.0, 6.251, -1.775], [3.038, 6.251, -1.775], [-3.038, 6.251, -1.775], [-6.076, 6.251, -1.775], [0.0, 4.341, -1.445], [3.038, 4.341, -1.445], [-3.038, 4.341, -1.445], [-1.519, 10.469, -1.445], [0.0, 9.476, -1.156], [-1.519, 3.348, -1.156], [-3.038, 9.476, -1.156], [1.519, 3.348, -1.156], [0.0, 0.476, -0.616], [-4.557, 6.604, -0.616], [1.519, 6.604, -0.616], [-1.519, 6.604, -0.616], [0.0, 9.008, 0.616], [-1.519, 2.88, 0.616], [-3.038, 9.008, 0.616], [1.519, 2.88, 0.616], [0.0, 0.008, 1.156], [-4.557, 6.136, 1.156], [1.519, 6.136, 1.156], [-1.519, 6.136, 1.156], [0.0, 5.143, 1.445], [3.038, 5.143, 1.445], [-3.038, 5.143, 1.445], [-6.076, 5.143, 1.445], [0.0, 3.233, 1.775], [-4.557, 9.361, 1.775], [-3.038, 3.233, 1.775], [-1.519, 9.361, 1.775], [0.0, 1.343, 2.462], [-4.557, 7.471, 2.462], [1.519, 7.471, 2.462], [-1.519, 7.471, 2.462], [0.0, 9.527, 3.178], [-1.519, 3.399, 3.178], [-3.038, 9.527, 3.178], [1.519, 3.399, 3.178], [0.0, 7.636, 3.866], [-1.519, 1.509, 3.866], [-3.038, 7.636, 3.866], [-6.076, 7.636, 3.866], [0.0, 5.727, 4.196], [3.038, 5.727, 4.196], [-3.038, 5.727, 4.196], [-6.076, 5.727, 4.196], [-4.557, 4.734, 4.484], [-1.519, 4.734, 4.484], [-3.038, 10.861, 4.484], [1.519, 4.734, 4.484], [0.005, 1.866, 5.026], [-4.559, 7.979, 5.034], [1.52, 7.982, 5.039], [-1.523, 7.981, 5.03], [-4.559, 4.26, 6.251], [-1.504, 4.271, 6.264], [-3.053, 10.388, 6.247], [1.514, 4.266, 6.259], [-4.559, 7.499, 6.804], [-1.52, 7.517, 6.81], [0.006, 1.433, 6.807], [1.52, 7.549, 6.837], [0.005, 6.536, 7.105], [3.051, 6.557, 7.105], [-3.039, 6.508, 7.105], [-6.089, 6.524, 7.119], [-1.528, 10.713, 7.392], [3.024, 4.64, 7.396], [-3.031, 4.59, 7.412], [0.006, 4.629, 7.447], [-1.554, 8.86, 8.101], [-3.032, 2.763, 8.131], [-4.557, 8.842, 8.12], [0.022, 2.737, 8.149], [-3.087, 10.902, 8.783], [-4.584, 4.772, 8.803], [1.558, 4.818, 8.829], [-1.48, 4.79, 8.861], [-3.062, 8.995, 9.508], [1.569, 2.966, 9.483], [-0.022, 9.065, 9.626], [-1.564, 2.956, 9.63], [0.002, 7.187, 9.859], [-6.082, 7.135, 9.862], [2.944, 7.18, 9.883], [-3.021, 7.104, 9.839], [4.464, 6.174, 9.947], [-4.529, 6.096, 10.063], [-1.49, 6.178, 10.135], [1.484, 6.123, 10.298], [-1.602, 9.405, 10.708], [-3.076, 3.313, 10.77], [0.094, 3.138, 10.802], [-4.544, 9.185, 10.859], [-3.045, 11.987, 11.744], [-1.396, 5.425, 11.812], [-4.576, 5.796, 11.865], [0.362, 4.74, 11.922], [-6.171, 7.61, 12.334], [-2.708, 9.952, 12.599], [-3.177, 4.312, 12.878], [0.454, 3.851, 14.011], [-0.516, 8.412, 14.07], [-6.239, 5.903, 14.512], [-0.019, 6.147, 16.007], [0.924, 1.932, 16.313], [-1.046, 10.083, 16.348], [-2.79, 5.021, 16.124], [-3.861, 9.084, 16.201], [2.702, 7.081, 16.322], [-3.344, 7.046, 18.244], [3.224, 5.002, 18.264], [-2.332, 3.01, 18.282], [-6.138, 6.056, 18.317], [0.425, 4.094, 18.162], [-0.542, 7.99, 18.246], [0.943, 2.028, 20.289], [-0.055, 6.013, 20.324], [-1.057, 10.097, 20.34], [2.732, 7.052, 20.36], [-2.849, 5.05, 20.357], [-3.844, 9.076, 20.336], [-2.417, 3.016, 22.408], [-3.355, 7.07, 22.44], [3.327, 4.93, 22.446], [-0.578, 8.022, 22.503], [-6.126, 6.087, 22.376], [0.44, 4.068, 22.538]]}}, {"contact_face": "(110)", "contact_strains_percent": [6.2, -4.7], "area_angstrom2": 74.5, "formula": "Ga64La22O104S20", "electron_barrier_eV": 0.07, "hole_barrier_eV": 4.11, "interface_energy_J_per_m2": -1.68, "rough_electron_barriers_at_the_semiconductors_upper_and_lower_faces_from_the_field_in_its_middle_eV": [0.25, -0.1], "k_mesh": [4, 4, 1], "largest_force_eV_per_angstrom": 0.061, "relaxation_settled": true, "thickest_mixed_layer_angstrom": 1.4, "contact_atoms": 42, "contact_atoms_over_3.6_angstrom_from_the_semiconductors": 25, "structure_from_the_learned_potential": {"lattice_angstrom": [[4.557, 6.128, 0.0], [-7.596, 6.128, 0.0], [2.166, -1.203, 39.555]], "species": ["S", "S", "S", "La", "La", "La", "O", "O", "S", "La", "S", "La", "La", "O", "O", "O", "O", "O", "O", "Ga", "Ga", "Ga", "Ga", "O", "O", "O", "O", "Ga", "Ga", "Ga", "Ga", "O", "O", "O", "O", "O", "O", "O", "O", "Ga", "Ga", "Ga", "Ga", "O", "O", "O", "O", "Ga", "Ga", "Ga", "Ga", "O", "O", "O", "O", "O", "O", "O", "O", "Ga", "Ga", "Ga", "Ga", "O", "O", "O", "O", "Ga", "Ga", "Ga", "Ga", "O", "O", "O", "O", "O", "O", "O", "O", "Ga", "Ga", "Ga", "Ga", "O", "O", "O", "O", "Ga", "Ga", "Ga", "Ga", "O", "O", "O", "O", "O", "O", "O", "O", "Ga", "Ga", "Ga", "Ga", "O", "O", "O", "O", "Ga", "Ga", "Ga", "Ga", "O", "O", "O", "O", "O", "O", "O", "O", "Ga", "Ga", "Ga", "Ga", "O", "O", "O", "O", "Ga", "Ga", "Ga", "Ga", "O", "O", "O", "O", "O", "O", "O", "O", "Ga", "Ga", "Ga", "Ga", "O", "O", "O", "O", "Ga", "Ga", "Ga", "Ga", "O", "O", "O", "O", "O", "O", "O", "O", "Ga", "Ga", "Ga", "Ga", "O", "O", "O", "Ga", "O", "Ga", "Ga", "Ga", "O", "O", "O", "O", "O", "O", "O", "O", "La", "La", "La", "La", "S", "S", "S", "La", "La", "La", "S", "S", "S", "La", "La", "La", "S", "S", "S", "La", "La", "La", "S", "S", "S", "La", "La", "La", "S", "S", "S"], "cartesian_positions_angstrom": [[-0.52, 0.631, -15.24], [0.159, 6.976, -14.772], [-3.744, 7.134, -14.724], [-0.141, 3.542, -14.476], [-4.212, 4.04, -14.203], [-3.403, 10.195, -14.12], [-6.005, 5.149, -13.687], [-0.245, 1.898, -12.924], [1.758, 4.274, -12.504], [-5.8, 7.215, -12.486], [-1.883, 4.316, -12.442], [2.162, 7.332, -12.365], [-1.626, 7.268, -12.277], [0.025, 9.082, -12.184], [-2.979, 9.277, -12.124], [0.019, 6.447, -10.698], [-3.044, 6.438, -10.66], [-6.092, 6.128, -10.623], [3.031, 6.284, -10.624], [0.041, 9.458, -10.307], [-3.091, 9.458, -10.259], [1.522, 3.572, -10.251], [-1.456, 3.552, -10.244], [0.04, 2.474, -10.145], [-4.687, 8.502, -10.073], [-2.904, 2.404, -10.062], [-1.515, 8.524, -9.918], [-0.01, 0.448, -9.511], [-4.55, 6.559, -9.487], [1.508, 6.624, -9.408], [-1.513, 6.633, -9.367], [-4.5, 4.634, -8.945], [-3.083, 10.761, -8.905], [-1.486, 4.737, -8.848], [1.493, 4.734, -8.837], [-6.086, 6.721, -8.13], [3.06, 6.761, -8.101], [-3.055, 6.747, -8.075], [0.012, 6.782, -8.07], [-1.535, 10.944, -7.46], [3.048, 4.833, -7.427], [-3.048, 4.831, -7.424], [0.01, 4.841, -7.384], [0.01, 2.923, -7.203], [-3.024, 2.924, -7.198], [-4.571, 9.044, -7.196], [-1.529, 9.051, -7.166], [-6.08, 8.062, -6.809], [-1.506, 1.963, -6.788], [-3.052, 8.097, -6.776], [0.005, 8.127, -6.766], [-3.035, 11.298, -6.294], [-4.572, 5.152, -6.304], [1.532, 5.193, -6.278], [-1.523, 5.179, -6.282], [0.002, 7.61, -5.034], [-1.518, 1.487, -5.041], [-3.041, 7.602, -5.035], [-6.077, 7.608, -5.049], [-3.038, 10.878, -4.484], [-4.557, 4.751, -4.484], [1.519, 4.751, -4.484], [-1.519, 4.751, -4.484], [0.0, 3.757, -4.196], [-4.557, 9.885, -4.196], [-3.038, 3.757, -4.196], [-1.519, 9.885, -4.196], [0.0, 1.848, -3.866], [-4.557, 7.976, -3.866], [1.519, 7.976, -3.866], [-1.519, 7.976, -3.866], [-3.038, 12.213, -3.178], [-4.557, 6.085, -3.178], [1.519, 6.085, -3.178], [-1.519, 6.085, -3.178], [0.0, 8.141, -2.462], [-1.519, 2.013, -2.462], [-3.038, 8.141, -2.462], [-6.076, 8.141, -2.462], [0.0, 6.251, -1.775], [3.038, 6.251, -1.775], [-3.038, 6.251, -1.775], [-6.076, 6.251, -1.775], [0.0, 4.341, -1.445], [3.038, 4.341, -1.445], [-3.038, 4.341, -1.445], [-1.519, 10.469, -1.445], [0.0, 9.476, -1.156], [-1.519, 3.348, -1.156], [-3.038, 9.476, -1.156], [1.519, 3.348, -1.156], [0.0, 0.476, -0.616], [-4.557, 6.604, -0.616], [1.519, 6.604, -0.616], [-1.519, 6.604, -0.616], [0.0, 9.008, 0.616], [-1.519, 2.88, 0.616], [-3.038, 9.008, 0.616], [1.519, 2.88, 0.616], [0.0, 0.008, 1.156], [-4.557, 6.136, 1.156], [1.519, 6.136, 1.156], [-1.519, 6.136, 1.156], [0.0, 5.143, 1.445], [3.038, 5.143, 1.445], [-3.038, 5.143, 1.445], [-6.076, 5.143, 1.445], [0.0, 3.233, 1.775], [-4.557, 9.361, 1.775], [-3.038, 3.233, 1.775], [-1.519, 9.361, 1.775], [0.0, 1.343, 2.462], [-4.557, 7.471, 2.462], [1.519, 7.471, 2.462], [-1.519, 7.471, 2.462], [0.0, 9.527, 3.178], [-1.519, 3.399, 3.178], [-3.038, 9.527, 3.178], [1.519, 3.399, 3.178], [0.0, 7.636, 3.866], [-1.519, 1.509, 3.866], [-3.038, 7.636, 3.866], [-6.076, 7.636, 3.866], [0.0, 5.727, 4.196], [3.038, 5.727, 4.196], [-3.038, 5.727, 4.196], [-6.076, 5.727, 4.196], [-4.557, 4.734, 4.484], [-1.519, 4.734, 4.484], [-3.038, 10.861, 4.484], [1.519, 4.734, 4.484], [-0.001, 1.875, 5.04], [-4.558, 7.991, 5.039], [1.523, 8.025, 5.025], [-1.52, 8.001, 5.044], [-4.557, 4.301, 6.285], [-1.519, 4.293, 6.282], [-3.042, 10.4, 6.266], [1.52, 4.257, 6.262], [-4.556, 7.5, 6.79], [-0.004, 1.381, 6.789], [1.526, 7.568, 6.781], [-1.511, 7.551, 6.817], [0.019, 6.562, 7.107], [-6.083, 6.529, 7.151], [3.023, 6.543, 7.137], [-3.026, 6.556, 7.182], [0.007, 4.656, 7.386], [3.038, 4.615, 7.392], [-3.042, 4.648, 7.431], [-1.526, 10.738, 7.424], [-4.566, 8.838, 8.104], [-3.017, 2.762, 8.104], [0.008, 2.73, 8.111], [-1.536, 8.886, 8.126], [1.491, 4.771, 8.813], [-3.068, 10.907, 8.83], [-1.478, 4.828, 8.879], [-4.51, 4.792, 8.913], [1.521, 2.812, 9.43], [-1.497, 2.982, 9.445], [-3.048, 9.007, 9.523], [0.036, 9.072, 9.605], [-0.068, 7.171, 9.796], [3.052, 7.16, 9.838], [-6.056, 7.07, 9.897], [1.459, 6.205, 9.948], [-3.02, 7.137, 10.038], [-3.041, 12.232, 10.107], [-4.527, 6.121, 10.226], [-1.498, 6.117, 10.248], [-4.595, 9.363, 10.682], [-1.54, 9.414, 10.703], [-2.946, 3.072, 10.753], [0.046, 3.073, 10.817], [1.522, 5.987, 11.799], [-3.246, 11.968, 11.934], [-1.447, 5.541, 11.976], [-4.592, 5.625, 12.023], [-1.764, 1.756, 12.245], [1.668, 3.863, 12.343], [-1.793, 10.4, 12.63], [-2.868, 5.731, 13.483], [0.578, 9.071, 14.331], [-3.553, 8.634, 14.339], [-0.042, 2.731, 14.488], [-5.563, 8.706, 16.384], [-1.488, 8.76, 16.372], [-2.053, 2.565, 16.417], [-1.796, 5.72, 16.426], [-5.809, 5.651, 16.448], [2.279, 5.668, 16.46], [0.234, 5.668, 18.503], [-3.294, 11.797, 18.519], [-3.788, 5.683, 18.558], [0.484, 8.74, 18.52], [0.007, 2.604, 18.495], [-3.528, 8.738, 18.498], [-2.016, 2.638, 20.621], [-5.579, 8.732, 20.632], [-1.524, 8.724, 20.656], [-1.743, 5.682, 20.631], [2.221, 5.676, 20.551], [-5.805, 5.668, 20.629], [0.286, 5.708, 22.7], [-3.407, 11.806, 22.58], [-3.723, 5.629, 22.701], [0.541, 8.734, 22.816], [-0.018, 2.64, 22.861], [-3.54, 8.708, 22.838]]}, "structure_relaxed_in_r2scan": {"lattice_angstrom": [[4.557, 6.128, 0.0], [-7.596, 6.128, 0.0], [2.167, -1.212, 39.441]], "species": ["S", "S", "S", "La", "La", "La", "O", "O", "S", "La", "S", "La", "La", "O", "O", "O", "O", "O", "O", "Ga", "Ga", "Ga", "Ga", "O", "O", "O", "O", "Ga", "Ga", "Ga", "Ga", "O", "O", "O", "O", "O", "O", "O", "O", "Ga", "Ga", "Ga", "Ga", "O", "O", "O", "O", "Ga", "Ga", "Ga", "Ga", "O", "O", "O", "O", "O", "O", "O", "O", "Ga", "Ga", "Ga", "Ga", "O", "O", "O", "O", "Ga", "Ga", "Ga", "Ga", "O", "O", "O", "O", "O", "O", "O", "O", "Ga", "Ga", "Ga", "Ga", "O", "O", "O", "O", "Ga", "Ga", "Ga", "Ga", "O", "O", "O", "O", "O", "O", "O", "O", "Ga", "Ga", "Ga", "Ga", "O", "O", "O", "O", "Ga", "Ga", "Ga", "Ga", "O", "O", "O", "O", "O", "O", "O", "O", "Ga", "Ga", "Ga", "Ga", "O", "O", "O", "O", "Ga", "Ga", "Ga", "Ga", "O", "O", "O", "O", "O", "O", "O", "O", "Ga", "Ga", "Ga", "Ga", "O", "O", "O", "O", "Ga", "Ga", "Ga", "Ga", "O", "O", "O", "O", "O", "O", "O", "O", "Ga", "Ga", "Ga", "Ga", "O", "O", "O", "Ga", "O", "Ga", "Ga", "Ga", "O", "O", "O", "O", "O", "O", "O", "O", "La", "La", "La", "La", "S", "S", "S", "La", "La", "La", "S", "S", "S", "La", "La", "La", "S", "S", "S", "La", "La", "La", "S", "S", "S", "La", "La", "La", "S", "S", "S"], "cartesian_positions_angstrom": [[-0.505, 0.641, -15.105], [0.158, 6.93, -14.713], [-3.736, 7.102, -14.662], [-0.142, 3.615, -14.475], [-4.211, 4.001, -14.258], [-3.421, 10.143, -14.197], [-6.009, 5.057, -13.654], [-0.284, 1.997, -12.801], [1.778, 4.26, -12.458], [-5.897, 7.141, -12.601], [-1.922, 4.336, -12.394], [2.16, 7.327, -12.418], [-1.649, 7.28, -12.304], [0.049, 9.028, -12.164], [-2.978, 9.271, -12.112], [0.003, 6.432, -10.647], [-3.022, 6.448, -10.613], [-6.087, 6.179, -10.609], [3.032, 6.312, -10.607], [0.046, 9.441, -10.318], [-3.085, 9.467, -10.272], [1.525, 3.548, -10.258], [-1.465, 3.548, -10.252], [0.03, 2.492, -10.01], [-4.662, 8.522, -9.976], [-2.913, 2.408, -9.995], [-1.513, 8.541, -9.88], [-0.008, 0.486, -9.523], [-4.549, 6.581, -9.507], [1.508, 6.621, -9.429], [-1.506, 6.633, -9.376], [-4.51, 4.642, -8.928], [-3.071, 10.778, -8.888], [-1.493, 4.73, -8.816], [1.504, 4.73, -8.817], [-6.082, 6.731, -8.104], [3.059, 6.763, -8.075], [-3.052, 6.75, -8.045], [0.013, 6.779, -8.042], [-1.531, 10.956, -7.485], [3.051, 4.847, -7.442], [-3.046, 4.844, -7.439], [0.011, 4.85, -7.397], [0.011, 2.94, -7.122], [-3.025, 2.942, -7.131], [-4.568, 9.064, -7.123], [-1.527, 9.069, -7.11], [-6.076, 8.069, -6.807], [-1.508, 1.968, -6.79], [-3.049, 8.103, -6.778], [0.004, 8.129, -6.769], [-3.032, 11.304, -6.279], [-4.571, 5.157, -6.289], [1.533, 5.201, -6.26], [-1.521, 5.188, -6.262], [0.001, 7.626, -5.016], [-1.518, 1.499, -5.022], [-3.04, 7.619, -5.016], [-6.076, 7.619, -5.028], [-3.038, 10.878, -4.484], [-4.557, 4.751, -4.484], [1.519, 4.751, -4.484], [-1.519, 4.751, -4.484], [0.0, 3.757, -4.196], [-4.557, 9.885, -4.196], [-3.038, 3.757, -4.196], [-1.519, 9.885, -4.196], [0.0, 1.848, -3.866], [-4.557, 7.976, -3.866], [1.519, 7.976, -3.866], [-1.519, 7.976, -3.866], [-3.038, 12.213, -3.178], [-4.557, 6.085, -3.178], [1.519, 6.085, -3.178], [-1.519, 6.085, -3.178], [0.0, 8.141, -2.462], [-1.519, 2.013, -2.462], [-3.038, 8.141, -2.462], [-6.076, 8.141, -2.462], [0.0, 6.251, -1.775], [3.038, 6.251, -1.775], [-3.038, 6.251, -1.775], [-6.076, 6.251, -1.775], [0.0, 4.341, -1.445], [3.038, 4.341, -1.445], [-3.038, 4.341, -1.445], [-1.519, 10.469, -1.445], [0.0, 9.476, -1.156], [-1.519, 3.348, -1.156], [-3.038, 9.476, -1.156], [1.519, 3.348, -1.156], [0.0, 0.476, -0.616], [-4.557, 6.604, -0.616], [1.519, 6.604, -0.616], [-1.519, 6.604, -0.616], [0.0, 9.008, 0.616], [-1.519, 2.88, 0.616], [-3.038, 9.008, 0.616], [1.519, 2.88, 0.616], [0.0, 0.008, 1.156], [-4.557, 6.136, 1.156], [1.519, 6.136, 1.156], [-1.519, 6.136, 1.156], [0.0, 5.143, 1.445], [3.038, 5.143, 1.445], [-3.038, 5.143, 1.445], [-6.076, 5.143, 1.445], [0.0, 3.233, 1.775], [-4.557, 9.361, 1.775], [-3.038, 3.233, 1.775], [-1.519, 9.361, 1.775], [0.0, 1.343, 2.462], [-4.557, 7.471, 2.462], [1.519, 7.471, 2.462], [-1.519, 7.471, 2.462], [0.0, 9.527, 3.178], [-1.519, 3.399, 3.178], [-3.038, 9.527, 3.178], [1.519, 3.399, 3.178], [0.0, 7.636, 3.866], [-1.519, 1.509, 3.866], [-3.038, 7.636, 3.866], [-6.076, 7.636, 3.866], [0.0, 5.727, 4.196], [3.038, 5.727, 4.196], [-3.038, 5.727, 4.196], [-6.076, 5.727, 4.196], [-4.557, 4.734, 4.484], [-1.519, 4.734, 4.484], [-3.038, 10.861, 4.484], [1.519, 4.734, 4.484], [-0.001, 1.856, 5.025], [-4.559, 7.976, 5.023], [1.523, 8.005, 5.012], [-1.521, 7.986, 5.029], [-4.56, 4.291, 6.271], [-1.519, 4.289, 6.265], [-3.044, 10.398, 6.254], [1.516, 4.26, 6.248], [-4.56, 7.497, 6.795], [-0.008, 1.374, 6.796], [1.523, 7.562, 6.79], [-1.517, 7.548, 6.823], [0.012, 6.552, 7.064], [-6.085, 6.513, 7.1], [3.021, 6.529, 7.096], [-3.031, 6.538, 7.123], [0.003, 4.648, 7.398], [3.034, 4.602, 7.408], [-3.044, 4.634, 7.442], [-1.527, 10.729, 7.44], [-4.581, 8.837, 8.086], [-3.012, 2.761, 8.089], [0.005, 2.73, 8.091], [-1.547, 8.882, 8.114], [1.488, 4.782, 8.796], [-3.076, 10.907, 8.82], [-1.485, 4.826, 8.855], [-4.522, 4.789, 8.892], [1.504, 2.807, 9.453], [-1.486, 2.979, 9.469], [-3.056, 9.01, 9.55], [0.028, 9.072, 9.632], [-0.073, 7.169, 9.77], [3.044, 7.155, 9.828], [-6.075, 7.05, 9.853], [1.454, 6.203, 9.962], [-3.032, 7.124, 9.961], [-3.058, 12.223, 10.13], [-4.54, 6.125, 10.229], [-1.508, 6.122, 10.245], [-4.614, 9.331, 10.66], [-1.55, 9.411, 10.702], [-2.95, 3.081, 10.73], [0.044, 3.081, 10.783], [1.513, 5.977, 11.793], [-3.262, 11.923, 11.93], [-1.468, 5.574, 11.962], [-4.597, 5.644, 12.002], [-1.801, 1.768, 12.293], [1.708, 3.854, 12.405], [-1.763, 10.397, 12.695], [-2.867, 5.751, 13.521], [0.611, 9.096, 14.262], [-3.569, 8.631, 14.261], [-0.033, 2.697, 14.419], [-5.553, 8.699, 16.38], [-1.473, 8.762, 16.379], [-2.031, 2.556, 16.404], [-1.779, 5.728, 16.374], [-5.783, 5.639, 16.368], [2.285, 5.656, 16.381], [0.255, 5.652, 18.446], [-3.284, 11.81, 18.438], [-3.772, 5.679, 18.482], [0.508, 8.729, 18.47], [0.02, 2.604, 18.443], [-3.517, 8.735, 18.446], [-1.997, 2.598, 20.55], [-5.564, 8.723, 20.564], [-1.513, 8.707, 20.577], [-1.738, 5.653, 20.551], [2.254, 5.655, 20.48], [-5.796, 5.662, 20.555], [0.301, 5.699, 22.598], [-3.378, 11.834, 22.519], [-3.724, 5.654, 22.603], [0.56, 8.702, 22.754], [-0.016, 2.637, 22.803], [-3.507, 8.712, 22.805]]}}, {"contact_face": "(110)", "contact_strains_percent": [3.2, -1.9], "area_angstrom2": 74.5, "formula": "Ga68La20O108S19", "electron_barrier_eV": -0.02, "hole_barrier_eV": 4.21, "interface_energy_J_per_m2": -1.09, "rough_electron_barriers_at_the_semiconductors_upper_and_lower_faces_from_the_field_in_its_middle_eV": [-0.39, 0.35], "k_mesh": [4, 2, 1], "largest_force_eV_per_angstrom": 0.106, "relaxation_settled": true, "thickest_mixed_layer_angstrom": 2.0, "contact_atoms": 39, "contact_atoms_over_3.6_angstrom_from_the_semiconductors": 19, "structure_from_the_learned_potential": {"lattice_angstrom": [[-6.077, 0.0, 0.0], [0.0, -12.256, 0.0], [2.183, 2.765, 40.56]], "species": ["S", "S", "S", "La", "La", "La", "O", "O", "S", "La", "O", "La", "O", "La", "O", "O", "Ga", "O", "O", "Ga", "O", "O", "Ga", "Ga", "Ga", "O", "O", "Ga", "Ga", "Ga", "O", "O", "O", "O", "O", "O", "O", "O", "Ga", "Ga", "Ga", "Ga", "O", "O", "O", "O", "Ga", "Ga", "Ga", "Ga", "O", "O", "O", "O", "O", "O", "O", "O", "Ga", "Ga", "Ga", "Ga", "O", "O", "O", "O", "Ga", "Ga", "Ga", "Ga", "O", "O", "O", "O", "O", "O", "O", "O", "Ga", "Ga", "Ga", "Ga", "O", "O", "O", "O", "Ga", "Ga", "Ga", "Ga", "O", "O", "O", "O", "O", "O", "O", "O", "Ga", "Ga", "Ga", "Ga", "O", "O", "O", "O", "Ga", "Ga", "Ga", "Ga", "O", "O", "O", "O", "O", "O", "O", "O", "Ga", "Ga", "Ga", "Ga", "O", "O", "O", "O", "Ga", "Ga", "Ga", "Ga", "O", "O", "O", "O", "O", "O", "O", "O", "Ga", "Ga", "Ga", "Ga", "O", "O", "O", "O", "Ga", "Ga", "Ga", "Ga", "O", "O", "O", "O", "O", "O", "O", "O", "Ga", "Ga", "Ga", "Ga", "O", "O", "O", "O", "Ga", "Ga", "Ga", "Ga", "O", "O", "O", "O", "O", "O", "O", "O", "Ga", "Ga", "Ga", "La", "La", "Ga", "O", "O", "O", "S", "O", "S", "S", "La", "La", "La", "S", "S", "S", "La", "La", "La", "S", "S", "S", "La", "La", "La", "S", "S", "S", "La", "La", "La", "S", "S", "S"], "cartesian_positions_angstrom": [[-0.785, -5.366, -15.653], [-0.562, -1.373, -15.333], [-0.482, -9.472, -15.363], [-3.557, -9.404, -15.329], [-3.63, -1.4, -15.292], [-3.868, -5.405, -14.847], [-3.026, -7.514, -14.485], [-3.171, -3.28, -14.298], [-3.592, -11.508, -13.505], [-0.971, -7.259, -13.17], [-5.455, -5.355, -13.009], [-1.232, -3.635, -12.971], [-2.57, -5.575, -12.593], [-0.39, -11.125, -12.405], [-1.429, -9.101, -11.992], [-4.821, -7.776, -11.773], [-4.245, -5.9, -11.639], [-5.936, -2.51, -11.307], [-2.716, -2.57, -11.346], [-4.315, -1.842, -10.672], [-1.55, -12.207, -10.666], [-4.753, -12.25, -10.676], [-1.358, -1.826, -10.306], [-4.621, -8.781, -10.25], [-1.581, -9.003, -10.11], [-6.049, -10.018, -10.098], [-3.183, -9.931, -10.027], [-3.16, -11.738, -9.484], [-4.528, -5.654, -9.254], [-0.039, -11.77, -9.272], [-3.279, -1.434, -9.033], [-1.536, -7.705, -8.883], [-4.58, -7.599, -8.852], [-0.263, -1.444, -8.82], [-6.0, -5.51, -8.111], [-1.624, -11.605, -8.108], [-3.108, -5.533, -8.055], [-4.606, -11.643, -8.059], [-0.053, -7.379, -7.492], [-3.014, -7.387, -7.46], [-4.518, -1.315, -7.402], [-1.476, -1.297, -7.296], [-0.035, -9.354, -7.232], [-4.578, -3.194, -7.244], [-1.552, -3.201, -7.212], [-3.069, -9.326, -7.181], [-0.026, -4.198, -6.844], [-3.06, -4.198, -6.819], [-1.559, -10.252, -6.772], [-4.588, -10.23, -6.757], [-4.58, -7.152, -6.288], [-3.02, -0.939, -6.288], [-1.521, -7.077, -6.282], [0.048, -0.911, -6.264], [-4.561, -10.787, -5.033], [-3.043, -4.61, -5.044], [-1.523, -10.795, -5.042], [-0.006, -4.601, -5.059], [-4.557, -7.505, -4.484], [-3.038, -1.377, -4.484], [-1.519, -7.505, -4.484], [0.0, -1.377, -4.484], [-4.557, -2.371, -4.196], [-3.038, -8.498, -4.196], [-1.519, -2.371, -4.196], [0.0, -8.498, -4.196], [-4.557, -4.28, -3.866], [-3.038, -10.408, -3.866], [-1.519, -4.28, -3.866], [0.0, -10.408, -3.866], [-4.557, -6.171, -3.178], [-3.038, -0.043, -3.178], [-1.519, -6.171, -3.178], [0.0, -0.043, -3.178], [-4.557, -10.242, -2.462], [-3.038, -4.115, -2.462], [-1.519, -10.242, -2.462], [0.0, -4.115, -2.462], [-4.557, -12.133, -1.775], [-3.038, -6.005, -1.775], [-1.519, -12.133, -1.775], [0.0, -6.005, -1.775], [-4.557, -1.787, -1.445], [-3.038, -7.915, -1.445], [-1.519, -1.787, -1.445], [0.0, -7.915, -1.445], [-4.557, -8.908, -1.156], [-3.038, -2.78, -1.156], [-1.519, -8.908, -1.156], [0.0, -2.78, -1.156], [-4.557, -5.652, -0.616], [-3.038, -11.78, -0.616], [-1.519, -5.652, -0.616], [0.0, -11.78, -0.616], [-4.557, -9.376, 0.616], [-3.038, -3.248, 0.616], [-1.519, -9.376, 0.616], [0.0, -3.248, 0.616], [-4.557, -6.119, 1.156], [-3.038, -12.247, 1.156], [-1.519, -6.119, 1.156], [0.0, -12.247, 1.156], [-4.557, -0.985, 1.445], [-3.038, -7.113, 1.445], [-1.519, -0.985, 1.445], [0.0, -7.113, 1.445], [-4.557, -2.894, 1.775], [-3.038, -9.022, 1.775], [-1.519, -2.894, 1.775], [0.0, -9.022, 1.775], [-4.557, -4.785, 2.462], [-3.038, -10.913, 2.462], [-1.519, -4.785, 2.462], [0.0, -10.913, 2.462], [-4.557, -8.857, 3.178], [-3.038, -2.729, 3.178], [-1.519, -8.857, 3.178], [0.0, -2.729, 3.178], [-4.557, -10.747, 3.866], [-3.038, -4.619, 3.866], [-1.519, -10.747, 3.866], [0.0, -4.619, 3.866], [-4.557, -0.401, 4.196], [-3.038, -6.529, 4.196], [-1.519, -0.401, 4.196], [0.0, -6.529, 4.196], [-4.557, -7.522, 4.484], [-3.038, -1.394, 4.484], [-1.519, -7.522, 4.484], [0.0, -1.394, 4.484], [-4.561, -4.252, 5.046], [-3.041, -10.379, 5.058], [-1.515, -4.251, 5.047], [0.003, -10.384, 5.059], [-4.56, -7.974, 6.283], [-3.042, -1.854, 6.27], [-1.52, -7.983, 6.283], [0.004, -1.826, 6.285], [-4.562, -4.759, 6.778], [-1.512, -4.755, 6.782], [-6.074, -10.817, 6.825], [-3.038, -10.803, 6.825], [-1.522, -11.808, 7.159], [-3.037, -5.714, 7.167], [-4.552, -11.798, 7.228], [-0.0, -5.713, 7.221], [-1.528, -1.456, 7.374], [-4.549, -1.456, 7.383], [-3.039, -7.642, 7.419], [-0.003, -7.655, 7.424], [-4.574, -3.4, 8.099], [-1.501, -3.394, 8.1], [-6.064, -9.517, 8.187], [-3.052, -9.501, 8.193], [-3.029, -1.337, 8.806], [-4.58, -7.449, 8.852], [-0.002, -1.311, 8.862], [-1.51, -7.456, 8.856], [-3.039, -3.279, 9.377], [-6.073, -3.165, 9.417], [-4.572, -9.311, 9.589], [-1.539, -9.302, 9.634], [-1.516, -11.213, 9.891], [-3.047, -5.141, 9.898], [-0.018, -5.038, 10.073], [-4.522, -11.227, 10.117], [-2.992, -0.005, 10.074], [-4.569, -6.117, 10.099], [-0.015, -12.234, 10.149], [-1.54, -6.136, 10.132], [-4.448, -2.897, 10.708], [-1.608, -2.989, 10.726], [-0.019, -9.026, 10.808], [-3.075, -8.977, 10.819], [-1.552, -6.81, 11.864], [-2.87, -0.565, 11.866], [-4.647, -6.607, 11.884], [-6.025, -0.375, 11.917], [-2.924, -2.462, 12.015], [-0.029, -7.939, 12.37], [-3.186, -7.878, 12.377], [-5.89, -3.944, 12.474], [-4.53, -11.061, 12.949], [-1.269, -0.504, 13.24], [-4.653, -8.757, 13.236], [-1.355, -2.374, 13.362], [-3.888, -3.293, 13.368], [-1.679, -8.662, 14.13], [-0.196, -11.664, 14.351], [-0.813, -5.108, 14.806], [-3.019, -0.298, 14.876], [-2.645, -3.06, 15.249], [-1.257, -10.876, 16.148], [-1.538, -6.906, 16.525], [-4.447, -6.756, 16.876], [-4.937, -2.677, 16.968], [-4.547, -10.634, 16.942], [-4.507, -0.569, 18.667], [-4.656, -4.706, 18.787], [-4.506, -8.744, 18.906], [-1.461, -8.808, 18.774], [-1.512, -0.498, 18.758], [-1.632, -4.771, 18.774], [-1.56, -2.623, 20.806], [-1.527, -6.766, 20.95], [-1.49, -10.776, 20.93], [-4.532, -10.82, 20.933], [-4.597, -2.613, 20.886], [-4.57, -6.723, 20.984], [-4.617, -4.69, 22.995], [-4.478, -8.777, 23.078], [-4.583, -0.563, 22.99], [-1.563, -0.647, 22.97], [-1.606, -4.615, 22.932], [-1.439, -8.78, 23.077]]}, "structure_relaxed_in_r2scan": {"lattice_angstrom": [[-6.077, 0.0, 0.0], [0.0, -12.256, 0.0], [2.255, 2.669, 40.428]], "species": ["S", "S", "S", "La", "La", "La", "O", "O", "S", "La", "O", "La", "O", "La", "O", "O", "Ga", "O", "O", "Ga", "O", "O", "Ga", "Ga", "Ga", "O", "O", "Ga", "Ga", "Ga", "O", "O", "O", "O", "O", "O", "O", "O", "Ga", "Ga", "Ga", "Ga", "O", "O", "O", "O", "Ga", "Ga", "Ga", "Ga", "O", "O", "O", "O", "O", "O", "O", "O", "Ga", "Ga", "Ga", "Ga", "O", "O", "O", "O", "Ga", "Ga", "Ga", "Ga", "O", "O", "O", "O", "O", "O", "O", "O", "Ga", "Ga", "Ga", "Ga", "O", "O", "O", "O", "Ga", "Ga", "Ga", "Ga", "O", "O", "O", "O", "O", "O", "O", "O", "Ga", "Ga", "Ga", "Ga", "O", "O", "O", "O", "Ga", "Ga", "Ga", "Ga", "O", "O", "O", "O", "O", "O", "O", "O", "Ga", "Ga", "Ga", "Ga", "O", "O", "O", "O", "Ga", "Ga", "Ga", "Ga", "O", "O", "O", "O", "O", "O", "O", "O", "Ga", "Ga", "Ga", "Ga", "O", "O", "O", "O", "Ga", "Ga", "Ga", "Ga", "O", "O", "O", "O", "O", "O", "O", "O", "Ga", "Ga", "Ga", "Ga", "O", "O", "O", "O", "Ga", "Ga", "Ga", "Ga", "O", "O", "O", "O", "O", "O", "O", "O", "Ga", "Ga", "Ga", "La", "La", "Ga", "O", "O", "O", "S", "O", "S", "S", "La", "La", "La", "S", "S", "S", "La", "La", "La", "S", "S", "S", "La", "La", "La", "S", "S", "S", "La", "La", "La", "S", "S", "S"], "cartesian_positions_angstrom": [[-0.798, -5.304, -15.572], [-0.573, -1.251, -15.107], [-0.532, -9.435, -15.242], [-3.612, -9.326, -15.328], [-3.631, -1.348, -15.25], [-3.868, -5.335, -14.928], [-3.071, -7.425, -14.44], [-3.17, -3.247, -14.234], [-3.593, -11.427, -13.418], [-0.996, -7.222, -13.197], [-5.434, -5.348, -12.967], [-1.192, -3.631, -13.011], [-2.528, -5.543, -12.483], [-0.62, -11.116, -12.652], [-1.416, -9.074, -11.956], [-4.775, -7.751, -11.714], [-4.207, -5.905, -11.663], [-5.802, -2.542, -11.274], [-2.601, -2.562, -11.274], [-4.195, -1.849, -10.657], [-1.48, -12.214, -10.649], [-4.649, -12.285, -10.609], [-1.193, -1.826, -10.35], [-4.582, -8.809, -10.251], [-1.535, -9.006, -10.098], [-6.014, -10.0, -10.036], [-3.133, -9.93, -9.951], [-3.114, -11.753, -9.485], [-4.515, -5.673, -9.274], [0.009, -11.761, -9.331], [-3.238, -1.436, -8.925], [-1.524, -7.732, -8.819], [-4.56, -7.614, -8.819], [-0.231, -1.442, -8.786], [-5.982, -5.516, -8.1], [-1.595, -11.601, -8.095], [-3.111, -5.533, -8.041], [-4.606, -11.633, -8.033], [-0.045, -7.376, -7.488], [-3.006, -7.388, -7.464], [-4.542, -1.3, -7.407], [-1.516, -1.285, -7.338], [-0.026, -9.33, -7.131], [-4.582, -3.188, -7.191], [-1.551, -3.199, -7.158], [-3.062, -9.314, -7.087], [-0.026, -4.2, -6.847], [-3.063, -4.194, -6.821], [-1.548, -10.265, -6.777], [-4.581, -10.248, -6.759], [-4.572, -7.122, -6.263], [-3.035, -0.931, -6.262], [-1.517, -7.043, -6.258], [0.018, -0.92, -6.25], [-4.56, -10.778, -5.007], [-3.044, -4.6, -5.023], [-1.522, -10.78, -5.017], [-0.004, -4.593, -5.037], [-4.557, -7.505, -4.484], [-3.038, -1.377, -4.484], [-1.519, -7.505, -4.484], [0.0, -1.377, -4.484], [-4.557, -2.371, -4.196], [-3.038, -8.498, -4.196], [-1.519, -2.371, -4.196], [0.0, -8.498, -4.196], [-4.557, -4.28, -3.866], [-3.038, -10.408, -3.866], [-1.519, -4.28, -3.866], [0.0, -10.408, -3.866], [-4.557, -6.171, -3.178], [-3.038, -0.043, -3.178], [-1.519, -6.171, -3.178], [0.0, -0.043, -3.178], [-4.557, -10.242, -2.462], [-3.038, -4.115, -2.462], [-1.519, -10.242, -2.462], [0.0, -4.115, -2.462], [-4.557, -12.133, -1.775], [-3.038, -6.005, -1.775], [-1.519, -12.133, -1.775], [0.0, -6.005, -1.775], [-4.557, -1.787, -1.445], [-3.038, -7.915, -1.445], [-1.519, -1.787, -1.445], [0.0, -7.915, -1.445], [-4.557, -8.908, -1.156], [-3.038, -2.78, -1.156], [-1.519, -8.908, -1.156], [0.0, -2.78, -1.156], [-4.557, -5.652, -0.616], [-3.038, -11.78, -0.616], [-1.519, -5.652, -0.616], [0.0, -11.78, -0.616], [-4.557, -9.376, 0.616], [-3.038, -3.248, 0.616], [-1.519, -9.376, 0.616], [0.0, -3.248, 0.616], [-4.557, -6.119, 1.156], [-3.038, -12.247, 1.156], [-1.519, -6.119, 1.156], [0.0, -12.247, 1.156], [-4.557, -0.985, 1.445], [-3.038, -7.113, 1.445], [-1.519, -0.985, 1.445], [0.0, -7.113, 1.445], [-4.557, -2.894, 1.775], [-3.038, -9.022, 1.775], [-1.519, -2.894, 1.775], [0.0, -9.022, 1.775], [-4.557, -4.785, 2.462], [-3.038, -10.913, 2.462], [-1.519, -4.785, 2.462], [0.0, -10.913, 2.462], [-4.557, -8.857, 3.178], [-3.038, -2.729, 3.178], [-1.519, -8.857, 3.178], [0.0, -2.729, 3.178], [-4.557, -10.747, 3.866], [-3.038, -4.619, 3.866], [-1.519, -10.747, 3.866], [0.0, -4.619, 3.866], [-4.557, -0.401, 4.196], [-3.038, -6.529, 4.196], [-1.519, -0.401, 4.196], [0.0, -6.529, 4.196], [-4.557, -7.522, 4.484], [-3.038, -1.394, 4.484], [-1.519, -7.522, 4.484], [0.0, -1.394, 4.484], [-4.564, -4.26, 5.022], [-3.044, -10.391, 5.035], [-1.518, -4.261, 5.03], [0.0, -10.396, 5.035], [-4.57, -7.974, 6.261], [-3.049, -1.849, 6.258], [-1.533, -7.99, 6.258], [-0.014, -1.818, 6.277], [-4.576, -4.736, 6.785], [-1.528, -4.723, 6.8], [-6.09, -10.823, 6.823], [-3.052, -10.809, 6.824], [-1.538, -11.818, 7.099], [-3.05, -5.709, 7.096], [-4.567, -11.813, 7.154], [-0.016, -5.709, 7.151], [-1.542, -1.462, 7.415], [-4.566, -1.468, 7.404], [-3.053, -7.633, 7.423], [-0.021, -7.65, 7.424], [-4.603, -3.378, 8.073], [-1.527, -3.379, 8.11], [-6.085, -9.51, 8.145], [-3.073, -9.494, 8.15], [-3.069, -1.325, 8.794], [-4.603, -7.438, 8.808], [-0.052, -1.28, 8.877], [-1.542, -7.436, 8.803], [-3.112, -3.263, 9.44], [-6.112, -3.144, 9.487], [-4.606, -9.311, 9.587], [-1.581, -9.294, 9.622], [-1.572, -11.204, 9.853], [-3.092, -5.152, 9.842], [-0.054, -5.063, 10.038], [-4.563, -11.212, 10.04], [-3.047, -0.004, 10.105], [-4.608, -6.131, 10.099], [-0.059, -12.186, 10.198], [-1.575, -6.125, 10.122], [-4.575, -2.926, 10.668], [-1.659, -2.995, 10.713], [-0.055, -8.967, 10.727], [-3.11, -8.935, 10.749], [-1.584, -6.84, 11.807], [-2.948, -0.589, 11.843], [-4.665, -6.607, 11.878], [-6.072, -0.177, 11.985], [-2.695, -2.403, 12.164], [-0.086, -7.994, 12.377], [-3.184, -7.893, 12.374], [-5.698, -4.041, 12.554], [-4.432, -11.069, 13.138], [-1.076, -0.503, 13.46], [-4.661, -8.785, 13.165], [-1.148, -2.379, 13.365], [-3.714, -3.328, 13.368], [-1.678, -8.818, 13.972], [0.002, -11.73, 14.554], [-0.986, -5.293, 14.601], [-2.854, -0.377, 14.884], [-2.505, -3.14, 15.393], [-1.167, -10.934, 16.385], [-1.504, -6.914, 16.634], [-4.43, -6.784, 16.808], [-4.878, -2.7, 16.86], [-4.386, -10.693, 16.921], [-4.476, -0.609, 18.721], [-4.642, -4.742, 18.775], [-4.448, -8.764, 18.908], [-1.396, -8.886, 18.709], [-1.454, -0.539, 18.686], [-1.612, -4.802, 18.655], [-1.542, -2.667, 20.787], [-1.493, -6.814, 20.908], [-1.443, -10.805, 20.918], [-4.492, -10.854, 20.887], [-4.582, -2.645, 20.852], [-4.528, -6.746, 20.921], [-4.595, -4.732, 22.88], [-4.469, -8.806, 22.968], [-4.547, -0.571, 22.901], [-1.532, -0.692, 22.937], [-1.592, -4.638, 22.874], [-1.431, -8.818, 23.032]]}}, {"contact_face": "(100)", "contact_strains_percent": [4.1, 3.2], "area_angstrom2": 74.5, "formula": "Ga64La20O104S20", "electron_barrier_eV": -0.08, "hole_barrier_eV": 4.26, "interface_energy_J_per_m2": -1.45, "k_mesh": [4, 2, 1], "largest_force_eV_per_angstrom": 0.093, "relaxation_settled": true, "thickest_mixed_layer_angstrom": 0.0, "contact_atoms": 40, "contact_atoms_over_3.6_angstrom_from_the_semiconductors": 28, "structure_from_the_learned_potential": {"lattice_angstrom": [[-6.077, 0.0, 0.0], [0.0, -12.256, 0.0], [-1.53, 2.579, 40.36]], "species": ["S", "S", "S", "S", "La", "La", "La", "La", "S", "S", "S", "S", "La", "La", "La", "La", "O", "O", "O", "O", "O", "O", "O", "O", "Ga", "Ga", "Ga", "Ga", "O", "O", "O", "O", "Ga", "Ga", "Ga", "Ga", "O", "O", "O", "O", "O", "O", "O", "O", "Ga", "Ga", "Ga", "Ga", "O", "O", "O", "O", "Ga", "Ga", "Ga", "Ga", "O", "O", "O", "O", "O", "O", "O", "O", "Ga", "Ga", "Ga", "Ga", "O", "O", "O", "O", "Ga", "Ga", "Ga", "Ga", "O", "O", "O", "O", "O", "O", "O", "O", "Ga", "Ga", "Ga", "Ga", "O", "O", "O", "O", "Ga", "Ga", "Ga", "Ga", "O", "O", "O", "O", "O", "O", "O", "O", "Ga", "Ga", "Ga", "Ga", "O", "O", "O", "O", "Ga", "Ga", "Ga", "Ga", "O", "O", "O", "O", "O", "O", "O", "O", "Ga", "Ga", "Ga", "Ga", "O", "O", "O", "O", "Ga", "Ga", "Ga", "Ga", "O", "O", "O", "O", "O", "O", "O", "O", "Ga", "Ga", "Ga", "Ga", "O", "O", "O", "O", "Ga", "Ga", "Ga", "Ga", "O", "O", "O", "O", "O", "O", "O", "O", "Ga", "Ga", "Ga", "Ga", "O", "O", "O", "O", "Ga", "Ga", "Ga", "Ga", "O", "O", "O", "O", "O", "O", "O", "O", "La", "La", "La", "La", "S", "S", "S", "S", "La", "La", "La", "La", "S", "S", "S", "S", "La", "La", "La", "La", "S", "S", "S", "S"], "cartesian_positions_angstrom": [[-2.326, -4.231, -17.415], [-2.314, -10.39, -17.405], [-5.401, -7.233, -17.388], [-5.389, -1.133, -17.367], [-5.363, -4.198, -16.664], [-2.36, -7.277, -16.652], [-5.396, -10.343, -16.638], [-2.302, -1.133, -16.595], [-3.86, -8.828, -14.816], [-3.793, -2.735, -14.776], [-0.851, -5.704, -14.699], [-0.835, -11.838, -14.605], [-5.145, -1.121, -12.614], [-5.513, -7.27, -12.585], [-2.176, -4.197, -12.445], [-2.558, -10.4, -12.419], [-0.382, -2.727, -11.915], [-1.177, -8.654, -11.896], [-4.205, -8.833, -11.776], [-3.4, -2.4, -11.754], [-3.186, -5.843, -10.884], [-1.395, -11.98, -10.858], [-4.396, -12.013, -10.842], [-0.156, -5.968, -10.8], [-0.208, -2.866, -10.063], [-1.279, -8.884, -10.058], [-3.294, -2.767, -9.969], [-4.358, -9.01, -9.961], [-1.76, -3.826, -9.908], [-2.789, -9.954, -9.87], [-4.764, -3.803, -9.728], [-5.908, -9.911, -9.685], [-5.989, -11.808, -9.613], [-4.658, -5.696, -9.598], [-1.666, -5.749, -9.565], [-2.893, -11.877, -9.557], [-6.074, -1.42, -8.934], [-4.551, -7.544, -8.867], [-1.544, -7.553, -8.847], [-3.025, -1.414, -8.805], [-4.531, -11.655, -8.136], [-0.038, -5.532, -8.128], [-3.066, -5.519, -8.13], [-1.488, -11.661, -8.112], [-0.027, -7.366, -7.379], [-3.075, -7.376, -7.387], [-4.528, -1.233, -7.379], [-1.486, -1.248, -7.388], [-1.483, -3.179, -7.188], [-3.08, -9.308, -7.175], [-4.524, -3.158, -7.116], [-0.03, -9.282, -7.09], [-6.041, -4.183, -6.822], [-1.552, -10.301, -6.816], [-4.596, -10.316, -6.813], [-3.005, -4.174, -6.812], [-4.58, -7.022, -6.26], [-3.008, -0.902, -6.254], [-1.553, -7.032, -6.262], [0.024, -0.912, -6.269], [-4.562, -10.774, -5.046], [-3.03, -4.636, -5.048], [-1.527, -10.765, -5.048], [0.003, -4.635, -5.051], [-4.557, -7.505, -4.484], [-3.038, -1.377, -4.484], [-1.519, -7.505, -4.484], [0.0, -1.377, -4.484], [-4.557, -2.371, -4.196], [-3.038, -8.498, -4.196], [-1.519, -2.371, -4.196], [0.0, -8.498, -4.196], [-4.557, -4.28, -3.866], [-3.038, -10.408, -3.866], [-1.519, -4.28, -3.866], [0.0, -10.408, -3.866], [-4.557, -6.171, -3.178], [-3.038, -0.043, -3.178], [-1.519, -6.171, -3.178], [0.0, -0.043, -3.178], [-4.557, -10.242, -2.462], [-3.038, -4.115, -2.462], [-1.519, -10.242, -2.462], [0.0, -4.115, -2.462], [-4.557, -12.133, -1.775], [-3.038, -6.005, -1.775], [-1.519, -12.133, -1.775], [0.0, -6.005, -1.775], [-4.557, -1.787, -1.445], [-3.038, -7.915, -1.445], [-1.519, -1.787, -1.445], [0.0, -7.915, -1.445], [-4.557, -8.908, -1.156], [-3.038, -2.78, -1.156], [-1.519, -8.908, -1.156], [0.0, -2.78, -1.156], [-4.557, -5.652, -0.616], [-3.038, -11.78, -0.616], [-1.519, -5.652, -0.616], [0.0, -11.78, -0.616], [-4.557, -9.376, 0.616], [-3.038, -3.248, 0.616], [-1.519, -9.376, 0.616], [0.0, -3.248, 0.616], [-4.557, -6.119, 1.156], [-3.038, -12.247, 1.156], [-1.519, -6.119, 1.156], [0.0, -12.247, 1.156], [-4.557, -0.985, 1.445], [-3.038, -7.113, 1.445], [-1.519, -0.985, 1.445], [0.0, -7.113, 1.445], [-4.557, -2.894, 1.775], [-3.038, -9.022, 1.775], [-1.519, -2.894, 1.775], [0.0, -9.022, 1.775], [-4.557, -4.785, 2.462], [-3.038, -10.913, 2.462], [-1.519, -4.785, 2.462], [0.0, -10.913, 2.462], [-4.557, -8.857, 3.178], [-3.038, -2.729, 3.178], [-1.519, -8.857, 3.178], [0.0, -2.729, 3.178], [-4.557, -10.747, 3.866], [-3.038, -4.619, 3.866], [-1.519, -10.747, 3.866], [0.0, -4.619, 3.866], [-4.557, -0.401, 4.196], [-3.038, -6.529, 4.196], [-1.519, -0.401, 4.196], [0.0, -6.529, 4.196], [-4.557, -7.522, 4.484], [-3.038, -1.394, 4.484], [-1.519, -7.522, 4.484], [0.0, -1.394, 4.484], [-4.553, -4.264, 5.052], [-3.042, -10.381, 5.047], [-1.51, -4.262, 5.049], [-0.008, -10.389, 5.049], [-4.533, -7.986, 6.27], [-3.059, -1.876, 6.261], [-1.487, -7.997, 6.255], [-0.034, -1.867, 6.263], [-1.483, -4.725, 6.813], [-3.074, -10.84, 6.813], [-0.03, -10.855, 6.816], [-4.518, -4.717, 6.823], [-4.586, -11.874, 7.089], [-3.002, -5.741, 7.116], [-1.558, -11.847, 7.176], [-6.038, -5.72, 7.189], [-6.043, -7.651, 7.387], [-4.584, -1.534, 7.379], [-3.008, -7.666, 7.378], [-1.554, -1.524, 7.388], [-6.043, -9.494, 8.112], [-1.546, -3.38, 8.131], [-4.594, -3.367, 8.128], [-3.01, -9.499, 8.134], [-1.503, -7.486, 8.803], [-0.024, -1.347, 8.848], [-3.028, -1.355, 8.869], [-4.551, -7.476, 8.933], [-1.368, -9.277, 9.559], [-0.146, -3.151, 9.568], [-3.139, -3.203, 9.599], [-4.465, -9.346, 9.608], [-4.385, -11.244, 9.682], [-3.246, -5.097, 9.726], [-1.265, -11.2, 9.872], [-0.244, -5.074, 9.91], [-2.834, -12.144, 9.962], [-1.777, -6.135, 9.97], [-5.832, -0.016, 10.058], [-4.767, -6.032, 10.065], [-4.712, -2.932, 10.799], [-2.871, -9.144, 10.84], [-5.942, -9.174, 10.861], [-1.667, -3.058, 10.89], [-1.885, -6.51, 11.754], [-2.681, -0.064, 11.779], [-5.72, -0.242, 11.896], [-4.94, -6.171, 11.917], [-1.03, -10.758, 12.419], [-0.664, -4.711, 12.447], [-3.985, -1.629, 12.583], [-3.638, -7.787, 12.604], [-5.412, -9.313, 14.611], [-5.429, -3.186, 14.695], [-2.294, -6.163, 14.774], [-2.361, -0.065, 14.821], [-0.804, -7.759, 16.602], [-3.9, -10.812, 16.654], [-0.86, -1.617, 16.659], [-3.867, -4.699, 16.664], [-3.879, -7.779, 17.37], [-3.891, -1.684, 17.39], [-0.804, -10.782, 17.408], [-0.812, -4.684, 17.414], [-0.823, -10.818, 20.187], [-3.861, -7.762, 20.172], [-0.824, -4.702, 20.187], [-3.863, -1.624, 20.17], [-0.825, -7.758, 20.204], [-3.868, -4.71, 20.185], [-0.83, -1.621, 20.177], [-3.863, -10.828, 20.15]]}, "structure_relaxed_in_r2scan": {"lattice_angstrom": [[-6.077, 0.0, 0.0], [0.0, -12.256, 0.0], [-1.526, 2.597, 40.199]], "species": ["S", "S", "S", "S", "La", "La", "La", "La", "S", "S", "S", "S", "La", "La", "La", "La", "O", "O", "O", "O", "O", "O", "O", "O", "Ga", "Ga", "Ga", "Ga", "O", "O", "O", "O", "Ga", "Ga", "Ga", "Ga", "O", "O", "O", "O", "O", "O", "O", "O", "Ga", "Ga", "Ga", "Ga", "O", "O", "O", "O", "Ga", "Ga", "Ga", "Ga", "O", "O", "O", "O", "O", "O", "O", "O", "Ga", "Ga", "Ga", "Ga", "O", "O", "O", "O", "Ga", "Ga", "Ga", "Ga", "O", "O", "O", "O", "O", "O", "O", "O", "Ga", "Ga", "Ga", "Ga", "O", "O", "O", "O", "Ga", "Ga", "Ga", "Ga", "O", "O", "O", "O", "O", "O", "O", "O", "Ga", "Ga", "Ga", "Ga", "O", "O", "O", "O", "Ga", "Ga", "Ga", "Ga", "O", "O", "O", "O", "O", "O", "O", "O", "Ga", "Ga", "Ga", "Ga", "O", "O", "O", "O", "Ga", "Ga", "Ga", "Ga", "O", "O", "O", "O", "O", "O", "O", "O", "Ga", "Ga", "Ga", "Ga", "O", "O", "O", "O", "Ga", "Ga", "Ga", "Ga", "O", "O", "O", "O", "O", "O", "O", "O", "Ga", "Ga", "Ga", "Ga", "O", "O", "O", "O", "Ga", "Ga", "Ga", "Ga", "O", "O", "O", "O", "O", "O", "O", "O", "La", "La", "La", "La", "S", "S", "S", "S", "La", "La", "La", "La", "S", "S", "S", "S", "La", "La", "La", "La", "S", "S", "S", "S"], "cartesian_positions_angstrom": [[-2.336, -4.249, -17.326], [-2.325, -10.392, -17.313], [-5.401, -7.247, -17.279], [-5.389, -1.132, -17.248], [-5.372, -4.223, -16.743], [-2.359, -7.283, -16.742], [-5.39, -10.365, -16.68], [-2.321, -1.132, -16.69], [-3.846, -8.83, -14.748], [-3.784, -2.784, -14.717], [-0.866, -5.681, -14.657], [-0.835, -11.791, -14.531], [-5.126, -1.129, -12.703], [-5.561, -7.34, -12.689], [-2.173, -4.142, -12.519], [-2.583, -10.376, -12.489], [-0.373, -2.705, -11.917], [-1.19, -8.691, -11.874], [-4.215, -8.811, -11.752], [-3.398, -2.383, -11.714], [-3.155, -5.813, -10.873], [-1.406, -11.978, -10.825], [-4.404, -12.012, -10.841], [-0.126, -5.998, -10.797], [-0.183, -2.853, -10.082], [-1.306, -8.911, -10.046], [-3.265, -2.789, -9.956], [-4.376, -9.002, -9.959], [-1.722, -3.819, -9.881], [-2.818, -9.954, -9.834], [-4.754, -3.802, -9.702], [-5.919, -9.911, -9.66], [-5.979, -11.811, -9.646], [-4.653, -5.698, -9.644], [-1.648, -5.747, -9.601], [-2.894, -11.88, -9.582], [-6.068, -1.418, -8.917], [-4.548, -7.536, -8.848], [-1.545, -7.554, -8.843], [-3.024, -1.416, -8.79], [-4.534, -11.652, -8.124], [-0.036, -5.529, -8.119], [-3.051, -5.517, -8.121], [-1.499, -11.658, -8.093], [-0.023, -7.354, -7.395], [-3.071, -7.36, -7.399], [-4.532, -1.226, -7.394], [-1.49, -1.234, -7.396], [-1.484, -3.165, -7.146], [-3.078, -9.294, -7.132], [-4.522, -3.151, -7.081], [-0.031, -9.27, -7.057], [-6.04, -4.178, -6.833], [-1.552, -10.296, -6.82], [-4.596, -10.31, -6.821], [-3.004, -4.174, -6.82], [-4.577, -7.019, -6.25], [-3.014, -0.901, -6.244], [-1.548, -7.034, -6.254], [0.023, -0.912, -6.26], [-4.562, -10.758, -5.034], [-3.03, -4.623, -5.035], [-1.526, -10.751, -5.033], [0.003, -4.62, -5.04], [-4.557, -7.505, -4.484], [-3.038, -1.377, -4.484], [-1.519, -7.505, -4.484], [0.0, -1.377, -4.484], [-4.557, -2.371, -4.196], [-3.038, -8.498, -4.196], [-1.519, -2.371, -4.196], [0.0, -8.498, -4.196], [-4.557, -4.28, -3.866], [-3.038, -10.408, -3.866], [-1.519, -4.28, -3.866], [0.0, -10.408, -3.866], [-4.557, -6.171, -3.178], [-3.038, -0.043, -3.178], [-1.519, -6.171, -3.178], [0.0, -0.043, -3.178], [-4.557, -10.242, -2.462], [-3.038, -4.115, -2.462], [-1.519, -10.242, -2.462], [0.0, -4.115, -2.462], [-4.557, -12.133, -1.775], [-3.038, -6.005, -1.775], [-1.519, -12.133, -1.775], [0.0, -6.005, -1.775], [-4.557, -1.787, -1.445], [-3.038, -7.915, -1.445], [-1.519, -1.787, -1.445], [0.0, -7.915, -1.445], [-4.557, -8.908, -1.156], [-3.038, -2.78, -1.156], [-1.519, -8.908, -1.156], [0.0, -2.78, -1.156], [-4.557, -5.652, -0.616], [-3.038, -11.78, -0.616], [-1.519, -5.652, -0.616], [0.0, -11.78, -0.616], [-4.557, -9.376, 0.616], [-3.038, -3.248, 0.616], [-1.519, -9.376, 0.616], [0.0, -3.248, 0.616], [-4.557, -6.119, 1.156], [-3.038, -12.247, 1.156], [-1.519, -6.119, 1.156], [0.0, -12.247, 1.156], [-4.557, -0.985, 1.445], [-3.038, -7.113, 1.445], [-1.519, -0.985, 1.445], [0.0, -7.113, 1.445], [-4.557, -2.894, 1.775], [-3.038, -9.022, 1.775], [-1.519, -2.894, 1.775], [0.0, -9.022, 1.775], [-4.557, -4.785, 2.462], [-3.038, -10.913, 2.462], [-1.519, -4.785, 2.462], [0.0, -10.913, 2.462], [-4.557, -8.857, 3.178], [-3.038, -2.729, 3.178], [-1.519, -8.857, 3.178], [0.0, -2.729, 3.178], [-4.557, -10.747, 3.866], [-3.038, -4.619, 3.866], [-1.519, -10.747, 3.866], [0.0, -4.619, 3.866], [-4.557, -0.401, 4.196], [-3.038, -6.529, 4.196], [-1.519, -0.401, 4.196], [0.0, -6.529, 4.196], [-4.557, -7.522, 4.484], [-3.038, -1.394, 4.484], [-1.519, -7.522, 4.484], [0.0, -1.394, 4.484], [-4.554, -4.28, 5.04], [-3.043, -10.398, 5.035], [-1.511, -4.276, 5.036], [-0.007, -10.404, 5.034], [-4.533, -7.987, 6.261], [-3.057, -1.879, 6.251], [-1.493, -7.997, 6.245], [-0.029, -1.865, 6.255], [-1.483, -4.725, 6.821], [-3.076, -10.846, 6.822], [-0.032, -10.859, 6.821], [-4.52, -4.721, 6.834], [-4.588, -11.885, 7.059], [-3.002, -5.748, 7.083], [-1.559, -11.861, 7.134], [-6.04, -5.734, 7.149], [-6.046, -7.665, 7.397], [-4.579, -1.546, 7.396], [-3.011, -7.674, 7.394], [-1.551, -1.54, 7.401], [-6.055, -9.498, 8.095], [-1.531, -3.383, 8.123], [-4.592, -3.37, 8.121], [-3.014, -9.503, 8.125], [-1.504, -7.484, 8.792], [-0.025, -1.346, 8.846], [-3.028, -1.363, 8.85], [-4.549, -7.482, 8.919], [-1.373, -9.276, 9.586], [-0.13, -3.153, 9.604], [-3.134, -3.202, 9.645], [-4.459, -9.346, 9.646], [-4.398, -11.246, 9.664], [-3.237, -5.098, 9.706], [-1.297, -11.202, 9.84], [-0.205, -5.081, 9.886], [-2.855, -12.154, 9.963], [-1.748, -6.112, 9.959], [-5.862, 0.01, 10.05], [-4.742, -6.047, 10.084], [-4.684, -2.902, 10.8], [-2.883, -9.144, 10.843], [-5.96, -9.178, 10.829], [-1.638, -3.087, 10.876], [-1.883, -6.519, 11.718], [-2.694, -0.093, 11.755], [-5.746, -0.207, 11.879], [-4.934, -6.197, 11.92], [-1.065, -10.782, 12.494], [-0.659, -4.761, 12.524], [-4.043, -1.565, 12.693], [-3.614, -7.776, 12.706], [-5.399, -9.363, 14.544], [-5.437, -3.214, 14.665], [-2.274, -6.121, 14.725], [-2.339, -0.064, 14.758], [-0.811, -7.767, 16.706], [-3.879, -10.79, 16.701], [-0.849, -1.619, 16.755], [-3.863, -4.679, 16.757], [-3.877, -7.771, 17.273], [-3.887, -1.66, 17.301], [-0.812, -10.77, 17.336], [-0.823, -4.659, 17.348], [-0.827, -10.81, 20.133], [-3.864, -7.751, 20.1], [-0.832, -4.707, 20.128], [-3.869, -1.601, 20.102], [-0.827, -7.754, 20.117], [-3.871, -4.695, 20.13], [-0.832, -1.614, 20.118], [-3.866, -10.81, 20.133]]}}], "notes_on_the_results": {"notes": ["in cells 1, 2 and 3 one or more of the contact's atoms have at least four O neighbours, as in their oxide, which the mixed layer's thickness can miss; the barrier is that of this reacted interface", "in cells 2, 3 and 4 the two interfaces together hold much more O than the semiconductor's formula gives, as the search could add and remove atoms; a real contact with less O to draw on could have another barrier", "at electron barriers under 0.31 eV the Fermi level is inside r²SCAN's own conduction band, whose electrons may hold the barrier up", "in 1 of its 4 cells the two crystals have mixed, so the interface isn't abrupt: the barrier there is that of the mixed layer found, and not of the contact's own crystal and face, and the interface energy includes the heat of that reaction, as far as this thin cell and short search let it go", "the search could add or remove atoms at the chemical potentials given, as if from a reservoir, and the interface energy includes what that gained; had the two crystals been their only source, with pure elements left over, the same cells would give 0.16 J/m², or less if those elements reacted in turn", "the valence edge is the highest level on the k-mesh, without spin–orbit coupling, so the gap and the hole barrier may be a little over this method's converged values"]}, "run_times": ["structure search with the learned potential PET-MAD, 4 runs (208 to 215 atoms): 758 to 1,195 s each on 16 vCPUs (AMD EPYC).", "r²SCAN relaxation, 4 runs (208 to 215 atoms): 217 to 1,229 s each on 16 vCPUs (Intel Xeon).", "r²SCAN single point (212 atoms): 537 s on 60 vCPUs (Intel Xeon).", "r²SCAN single point, 3 runs (208 to 215 atoms): 151 to 336 s each on 16 vCPUs (Intel Xeon)."]}